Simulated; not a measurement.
{"formula": "Fe2RhPt8", "space_group": "C2/m", "property": "relaxed structure and formation energy", "method": {"name": "r²SCAN", "program": "our DFT code", "known_error": "On magnetic metals in our tests, it missed measured formation enthalpies by 0.08 eV per atom and volumes by 2% on average. Its competing phases and elements may have used any of our builds. Put on one zero, their energies agreed within 0.13 meV per atom in nine of ten, but about one magnetic run in fifty ended in another state."}, "notes": ["A learned potential took the relaxation's first steps, and DFT finished it. No distortion of lower symmetry was looked for, except any that an order of spins or orbitals brings, so the crystal may be unstable against one.", "The values with spin–orbit coupling rest on a further run, with no atom moved and the spins started along c. All the others leave it out. In our tests on six compounds, our DFT code and VASP differed by 0.01 eV per atom on average in the coupling's effect on the formation energy.", "The hull is built from a list of measured and predicted phases of these elements, in the same method. Most of those were relaxed by a learned potential and then loosely by DFT, which in a few left the potential's cell as it was.", "In our tests the cohesive energies of 22 transition metals missed by 0.4 eV per atom on average, and a compound carries its elements' errors in proportion.", "The states at the Fermi level are averaged over about 0.1 eV.", "A label such as Pt1 counts that element's sites, in the structure's order.", "The formation energy is relative to ferromagnetic bcc Fe, fcc Rh and fcc Pt.", "Our list of phases has no other structure of this formula, so none was compared.", "r²SCAN puts the magnetic metals Cr, Fe and Co too low in energy beside many of their compounds, so one that has been made can seem unstable, most of all where that element is among its competing phases. In our tests, the formation energies of CoSb, Co₂P, Zr₂Co, HfCo₂, FeGe, FeSi and Cr₃Si lay about 0.1 to 0.2 eV per atom above measured ones, but those of Pt's alloys with Cr or Fe (CrPt₃, FePt, FePt₃ and Fe₃Pt) lay about as far below.", "The magnetic orders were compared without spin–orbit coupling, which is strong on Rh, and can change which is lowest.", "r²SCAN can give a metal moments that are too large, or that the real one lacks, and can choose the wrong order."], "values": {"formation_energy_eV_per_atom": -0.193, "energy_above_hull_meV_per_atom": 38, "cohesive_energy_eV_per_atom": 5.67, "band_gap_eV": 0.0, "states_at_fermi_level_per_eV_per_atom": 0.87, "unenhanced_sommerfeld_coefficient_mJ_per_K2_per_mol_of_atoms": 2.04, "density_g_per_cm3": 18.18, "volume_Å3_per_atom": 14.74, "magnetic_order": "ferromagnetic", "kind_of_order_is_decided_in_this_method": true, "net_moment_μB_per_formula_unit": 10.12, "formation_energy_with_spin_orbit_eV_per_atom": -0.18, "band_gap_with_spin_orbit_eV": 0.0, "states_at_fermi_level_with_spin_orbit_per_eV_per_atom": 0.86, "dimensions_of_bonding": 3, "is_polar": false, "nearest_neighbours_Å": {"Fe–Pt": 2.67, "Rh–Pt": 2.74}, "neighbours": {"Fe": "10 Pt (7 at 2.67, 1 at 2.72 and 2 at 2.74 Å) and 2 Fe at 2.88 Å [cuboctahedron]", "Rh": "12 Pt at 2.74 to 2.82 Å [cuboctahedron]", "Pt1": "3 Fe (2 at 2.67 and 1 at 2.72 Å), 8 Pt at 2.69 to 2.95 Å and 1 Rh at 2.78 Å [cuboctahedron]", "Pt2": "3 Fe (1 at 2.67 and 2 at 2.74 Å), 8 Pt at 2.73 to 2.79 Å and 1 Rh at 2.74 Å [cuboctahedron]", "Pt3": "3 Fe at 2.67 Å, 7 Pt at 2.69 to 2.86 Å and 2 Rh at 2.82 Å [cuboctahedron]", "Pt4": "1 Fe at 2.67 Å, 9 Pt at 2.73 to 2.86 Å and 2 Rh at 2.77 Å [cuboctahedron]"}, "shortest_distances_of_other_pairs_Å": {"Fe–Rh": 3.86, "Rh–Rh": 3.9}, "lowest_mixture_of_other_formulas": [{"formula": "FePt5", "space_group": "Cmmm", "share_of_atoms": 0.455, "formation_energy_eV_per_atom": -0.225, "structure_is_from": "OQMD"}, {"formula": "FePt3", "space_group": "Pm-3m", "share_of_atoms": 0.424, "formation_energy_eV_per_atom": -0.297, "structure_is_from": "the Materials Project"}, {"formula": "Rh3Pt", "space_group": "I4/mmm", "share_of_atoms": 0.121, "formation_energy_eV_per_atom": -0.023, "structure_is_from": "the Materials Project"}], "energy_above_that_mixture_meV_per_atom": 38}, "structure": {"cell": {"a": 14.002, "b": 3.895, "c": 6.196, "beta": 106.33}, "sites": [["Fe", "4i", 0.2751, 0, 0.3535], ["Rh", "2a", 0, 0, 0], ["Pt", "4i", 0.0984, 0, 0.4567], ["Pt", "4i", 0.1814, 0, 0.9144], ["Pt", "4i", 0.3568, 0, 0.799], ["Pt", "4i", 0.4527, 0, 0.2715]], "relaxed_in": "r²SCAN", "before_relaxation": {"source": "a calculated one from the Alexandria database", "space_group": "C2/m", "cell": {"a": 14.1, "b": 3.92, "c": 6.224, "beta": 106.04}, "sites": [["Fe", "4i", 0.2744, 0, 0.3561], ["Rh", "2a", 0, 0, 0], ["Pt", "4i", 0.0979, 0, 0.4561], ["Pt", "4i", 0.182, 0, 0.9128], ["Pt", "4i", 0.3571, 0, 0.8], ["Pt", "4i", 0.4525, 0, 0.2708]]}}, "run_times": {"relaxation_and_ground_state": ["The learned potential PET-OMat, first guess at the structure, which DFT may not use (11 atoms): 10 s on 4 vCPUs (AMD EPYC).", "Our DFT code, r²SCAN single point, 2 runs (11 atoms): 26 s (72 k-points, spin-polarised) and 42 s (336 k-points, light settings) on 4 vCPUs (Intel Xeon).", "Our DFT code, r²SCAN single point, 20 runs (spin-polarised): from 10 s (11 atoms, 360 k-points, light settings) to 87 s (44 atoms, 160 k-points) on 16 vCPUs, summing to 13 min.", "Our DFT code, r²SCAN relaxation, 3 runs (spin-polarised, 4 steps): from 33 s (11 atoms, 240 k-points) to 2.0 min (44 atoms, 160 k-points) on 16 vCPUs, summing to 3.4 min.", "Our DFT code, r²SCAN single point (11 atoms, 336 k-points, spin-polarised, light settings): 38 s on 16 vCPUs (Intel Xeon).", "Our DFT code, r²SCAN single point with band energies (11 atoms, 640 k-points, bands at 404 k-points, spin-polarised): 88 s on 16 vCPUs (Intel Xeon).", "Our DFT code, r²SCAN single point with density of states (11 atoms, 135 k-points, 1,080-point k-mesh for the density of states, spin-polarised): 13 s on 16 vCPUs (AMD EPYC).", "Our DFT code, r²SCAN+SOC single point with density of states (11 atoms, 135 k-points, 1,080-point k-mesh for the density of states): 55 s on 16 vCPUs (AMD EPYC).", "Together these used 5.3 vCPU-hours."]}}